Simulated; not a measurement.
{"formula": "Cu5InSi", "space_group": "P4/mmm", "property": "orbital make-up of the electronic states", "method": {"name": "r²SCAN, with Löwdin's projections of the states", "program": "our DFT code", "known_error": "In our tests on 61 crystals, our DFT code and VASP agreed within 0.05 eV on a centre and 1 point on a share nine times in ten, but another choice of orbitals often changes a share by 10 to 60% of itself, and typically moves a centre by 0.1 eV, or by 0.3 for an early metal's d and 0.7 for a metal's p."}, "notes": ["Our DFT code projects the states on free atoms' orbitals, made orthogonal by Löwdin's method, and our own script averages over energy, so counts and shares are approximate.", "A shell's centre is the mean energy of the middle 80% of its filled states, over all its element's atoms, and its marks are the means around their 10% and 90% points. Its count includes its share of the bonds, so a formally empty shell has one too.", "Energies are from the Fermi level, and states are counted down to −12 eV, or −17 for In 5s, In 5p and Si 3p. A shell may have gaps between its marks, so its centre is a mean and needn't be a level. Weight in a distant band can pull a mark far out, and the centre too.", "Densities of states are of both spins, and are converged to about 5%, except beside narrow peaks and in dips. Those at the Fermi level are averaged over about 0.1 eV, so beside a steep edge they take in its tail.", "The rest of the states lies in shells that aren't named, such as most elements' outer s, or in no orbital, as between the atoms. Most metals' empty p shells aren't projected on, so their neighbours' counts and shares take in part of that weight.", "These states are calculated without spin–orbit coupling, which would split In 5p."], "values": {"filled_shells": {"Cu 3d": {"electrons_per_atom": 9.7, "centre_eV": -3.4, "lower_mark_eV": -4.6, "upper_mark_eV": -2.4}, "In 5s": {"electrons_per_atom": 1.3, "centre_eV": -6.48, "lower_mark_eV": -8.8, "upper_mark_eV": -1.5}, "In 5p": {"electrons_per_atom": 2.9, "centre_eV": -3.51, "lower_mark_eV": -7.1, "upper_mark_eV": -0.5}, "Si 3p": {"electrons_per_atom": 3.5, "centre_eV": -4.06, "lower_mark_eV": -6.6, "upper_mark_eV": -0.8}}, "states_at_the_fermi_level_per_eV_per_atom": 0.3, "mean_states_per_eV_per_atom_in_ranges_from_the_fermi_level": {"−1.5 to 0 eV": 0.36, "−0.3 to 0 eV": 0.33, "0 to 0.3 eV": 0.3, "0 to 1.5 eV": 0.23}, "shares_at_the_fermi_level_percent": {"Cu 3d": 26, "In 5p": 25, "Si 3p": 22, "In 5s": 4, "the rest": 22}, "states_at_the_fermi_level_per_eV_per_atom_of_its_element": {"Cu 3d": 0.11, "In 5s": 0.087, "In 5p": 0.54, "Si 3p": 0.48}}, "structure": {"cell": {"a": 3.945, "c": 6.192}, "sites": [["Cu", "1a", 0, 0, 0], ["Cu", "4i", 0, 0.5, 0.2919], ["In", "1c", 0.5, 0.5, 0], ["Si", "1b", 0, 0, 0.5]], "relaxed_in": "r²SCAN", "starting_structure": "a calculated one from the Alexandria database"}, "ground_state": {"method": "r²SCAN", "program": "our DFT code", "energy_above_hull_meV_per_atom": 95, "magnetic_order": "none"}, "notes_on_the_results": {"notes": ["Within 1.5 eV of the Fermi level the density of states, per eV and atom and averaged over about 0.1 eV, is highest (0.41) at the lower end of that range. Within 1.5 eV of the Fermi level it is lowest (0.18) at +1.40 eV."]}, "run_times": {"this_property": ["Our DFT code, r²SCAN single point with density of states (7 atoms, 486 k-points, 3,179-point k-mesh for the density of states): 56 s on 4 vCPUs (Intel Xeon)."]}}